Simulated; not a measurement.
{"formula": "FeNi5Al2", "space_group": "Pbam", "property": "orbital make-up of the electronic states", "method": {"name": "r²SCAN, with Löwdin's projections of the states", "program": "our DFT code", "known_error": "In our tests on 61 crystals, our DFT code and VASP agreed within 0.05 eV on a centre and 1 point on a share nine times in ten, but another choice of orbitals often changes a share by 10 to 60% of itself, and typically moves a centre by 0.1 eV, or by 0.3 for an early metal's d and 0.7 for a metal's p."}, "notes": ["Our DFT code projects the states on free atoms' orbitals, made orthogonal by Löwdin's method, and our own script averages over energy, so counts and shares are approximate.", "A shell's centre is the mean energy of the middle 80% of its filled states, over all its element's atoms, and its marks are the means around their 10% and 90% points. Its count includes its share of the bonds, so a formally empty shell has one too.", "Energies are from the Fermi level, and states are counted down to −12 eV, or −17 for Al 3p. A shell may have gaps between its marks, so its centre is a mean and needn't be a level. Weight in a distant band can pull a mark far out, and the centre too.", "Densities of states are of both spins, and are converged to about 5%, except beside narrow peaks and in dips. Those at the Fermi level are averaged over about 0.1 eV, so beside a steep edge they take in its tail.", "The rest of the states lies in shells that aren't named, such as most elements' outer s, or in no orbital, as between the atoms. Most metals' empty p shells aren't projected on, so their neighbours' counts and shares take in part of that weight.", "The remaining notes are on the crystal's structure and ground state.", "r²SCAN puts the magnetic metals Cr, Fe and Co too low in energy beside many of their compounds, so one that has been made can seem unstable, most of all where that element is among its competing phases.", "r²SCAN can give a metal moments that are too large, or that the real one lacks, and can choose the wrong order."], "values": {"filled_shells": {"Fe 3d": {"electrons_per_atom": 6.6, "centre_eV": -3.3, "lower_mark_eV": -5.0, "upper_mark_eV": -1.0}, "Ni 3d": {"electrons_per_atom": 8.9, "centre_eV": -2.14, "lower_mark_eV": -3.9, "upper_mark_eV": -0.8}, "Al 3p": {"electrons_per_atom": 2.5, "centre_eV": -4.34, "lower_mark_eV": -7.4, "upper_mark_eV": -1.6}}, "states_at_the_fermi_level_per_eV_per_atom": 0.45, "mean_states_per_eV_per_atom_in_ranges_from_the_fermi_level": {"−1.5 to 0 eV": 1.41, "−0.3 to 0 eV": 0.57, "0 to 0.3 eV": 0.42, "0 to 1.5 eV": 0.54}, "shares_at_the_fermi_level_percent": {"Ni 3d": 62, "Fe 3d": 17, "Al 3p": 9, "the rest": 11}, "states_at_the_fermi_level_per_eV_per_atom_of_its_element": {"Fe 3d": 0.61, "Ni 3d": 0.44, "Al 3p": 0.16}}, "structure": {"cell": {"a": 4.976, "b": 9.944, "c": 3.628}, "sites": [["Fe", "2a", 0, 0, 0], ["Ni", "2c", 0, 0.5, 0], ["Ni", "4g", 0.036, 0.2471, 0], ["Ni", "4h", 0.22, 0.8831, 0.5], ["Al", "4h", 0.2107, 0.6355, 0.5]], "relaxed_in": "r²SCAN", "starting_structure": "a calculated one from the Alexandria database"}, "ground_state": {"method": "r²SCAN", "program": "our DFT code", "energy_above_hull_meV_per_atom": 17, "magnetic_order": "ferromagnetic"}, "notes_on_the_results": {"notes": ["Within 1.5 eV of the Fermi level the density of states, per eV and atom and averaged over about 0.1 eV, is highest (2.34) at −1.35 eV. Within 1.5 eV of the Fermi level it is lowest (0.40) at +0.10 eV."]}, "run_times": {"this_property": ["Our DFT code, r²SCAN single point with density of states (16 atoms, 280 k-points, 1,638-point k-mesh for the density of states, spin-polarised): 2.3 min on 16 vCPUs (AMD EPYC)."]}}